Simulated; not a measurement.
{"formula": "Rb5N2I4", "space_group": "P2/m", "property": "effective masses", "method": {"name": "r²SCAN+rVV10 without spin–orbit coupling or phonons, as the bare bands' conductivity masses, averaged over each edge's carriers at 300 K", "program": "The DFT code and BoltzTraP2 26.3.1"}, "notes": ["A carrier's mass is the harmonic mean over directions.", "The distance to the next band is the least at one k-point, among the states within 0.1 eV of the edge.", "A density-of-states mass is that of one band with both spins which would hold as many carriers.", "The moments are held in their order, which a real crystal may have lost at 300 K. Another order, even of nearly the same energy, can halve or double a heavy mass.", "Values are capped at 50 mₑ. A heavier mass is only rough, and the interpolation's noise can make it far too light.", "Coordinates of k are in the reciprocal axes of the conventional cell.", "The remaining notes are on the crystal's structure and ground state.", "r²SCAN+rVV10 can choose the wrong magnetic order, or give one to a crystal that really has none."], "caution": "Some of these results are doubtful; see the notes after them.", "values": {"electron_mass_mₑ": 4.4, "electron_masses_by_direction_mₑ": {"along b": 1.8, "at 9° from c": 9.6, "at 9° from the normal to the bc plane": 45}, "electron_density_of_states_mass_mₑ": 2.7, "effective_density_of_conduction_states_at_300_K_per_cm3": 1.1e+20, "conduction_bottom_at": "zone-boundary point k = (0, 0.5, 0)", "distance_to_the_next_conduction_band_of_its_spin_eV": 0.95, "distance_to_the_conduction_bottom_of_the_other_spin_eV": 0.24, "hole_mass_mₑ": 28, "hole_masses_by_direction_mₑ": {"at 3° from a": 18, "at 3° from the normal to the ab plane": 26, "along b": "over 50"}, "hole_density_of_states_mass_mₑ": 9.8, "effective_density_of_valence_states_at_300_K_per_cm3": 7.7e+20, "valence_top_at": "near k = (0.5, 0.17, −0.5)", "distance_to_the_next_valence_band_of_its_spin_eV": "over 3", "distance_to_the_valence_top_of_the_other_spin_eV": "over 3"}, "structure": {"cell": {"a": 9.519, "b": 4.46, "c": 9.88, "beta": 91.85}, "sites": [["Rb", "1a", 0, 0, 0], ["Rb", "2m", 0.2042, 0, 0.4077], ["Rb", "2m", 0.3917, 0, 0.8241], ["N", "2m", 0.4824, 0, 0.5561], ["I", "2n", 0.1076, 0.5, 0.7005], ["I", "2n", 0.3009, 0.5, 0.1178]], "relaxed_in": "r²SCAN+rVV10", "starting_structure": "a calculated one from the Alexandria database"}, "ground_state": {"method": "r²SCAN+rVV10", "program": "dft", "energy_above_hull_meV_per_atom": 24, "magnetic_order": "ferromagnetic", "kind_of_order_is_decided_in_this_method": false}, "notes_on_the_results": {"notes": ["Holes, whose edge lies at a point near k = (0.5, 0.17, −0.5): 18.4 mₑ at 3° from a, 26.5 at 3° from the normal to the ab plane and 72 along b, with a harmonic mean of 28.3. Their density-of-states mass, that of one band with both spins which would hold as many carriers as all their valleys do, is 9.80 mₑ. At the edge's own wavevector, the next band of its spin lies 3.68 eV lower. Among the states within 0.1 eV of the edge, that vertical distance falls to about 3.43 eV. The other spin's edge lies about 3.43 eV lower.", "HSE06 puts the conduction bottom at Γ, so the electrons' masses may differ from these.", "The gap of these bands, 0.70 eV, is well under HSE06's, 1.63, so their edges may be other states than the real ones, or have other shapes.", "The remaining notes are on the crystal's structure and ground state.", "The magnetic order is undecided, since a rougher run with opposed spins, which are slight within the atomic spheres, ended near or below parallel spins and wasn't followed up.", "Where a spin is spread over several atoms, as here, the gap in r²SCAN+rVV10 was typically about half of HSE06's in our tests."], "on_the_method": {"known_error": "We have no test on magnets or on bands as narrow as its electrons' and holes', whose masses depend strongly on the functional, and whose real carriers often hop as small polarons."}}, "run_times": {"this_property": ["r²SCAN+rVV10 single point with band energies, 5 runs (11 atoms, 90 k-points, spin-polarised): from 9 s (bands at 40 k-points) to 44 s (bands at 264 k-points) on 16 vCPUs, summing to 2.4 min.", "BoltzTraP2, band interpolation and Boltzmann transport (11 atoms, 3 bands, 354 irreducible k-points): 3 s on 4 vCPUs (AMD EPYC).", "Together these used 38 vCPU-minutes."]}}